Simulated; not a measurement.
{"formula": "Li2SiO3", "space_group": "Cmc2_1", "property": "relaxed structure and ground state", "method": {"name": "rVV10", "program": "VASP 6.6.1", "in_general": "The crystal is relaxed with density functional theory in VASP, a plane-wave PAW code, using rVV10, a nonlocal van der Waals functional, with spin. DFT starts from a learned potential's guess (PET-MAD or PET-OMat) where that lies near the starting structure, and from the starting structure too where the guess goes far. A few collinear magnetic orders are tried wherever a moment survives, and the relaxation keeps the starting symmetry unless such an order lowers it. All this is at 0 K, for perfectly ordered crystals, without zero-point energy, spin–orbit coupling or a Hubbard U. VASP gives the energies, forces and stresses, and our own optimiser moves the atoms and the cell, with the stress corrected for the finite cutoff."}, "values": {"volume_Å3_per_atom": 9.97, "density_g_per_cm3": 2.5, "formation_energy_eV_per_atom": -2.676, "band_gap_eV": 5.03, "least_direct_gap_eV": 5.32, "magnetic_order": "none"}, "structure": {"cell": {"a": 9.395, "b": 5.393, "c": 4.723}, "sites": [["Li", "8b", 0.1741, 0.1566, 0], ["Si", "4a", 0, 0.3269, 0.4937], ["O", "4a", 0, 0.3826, 0.8488], ["O", "8b", 0.1461, 0.1888, 0.4097]], "relaxed_in": "rVV10", "starting_structure": "a measured one from the Crystallography Open Database", "before_relaxation": {"space_group": "Cmc2_1", "cell": {"a": 9.394, "b": 5.404, "c": 4.649}, "sites": [["Li", "8b", 0.1737, 0.1551, 0], ["Si", "4a", 0, 0.3297, 0.4936], ["O", "4a", 0, 0.3857, 0.8485], ["O", "8b", 0.1446, 0.1923, 0.4132]]}}, "measured": ["Measured at 298 K: a = 9.394 Å, b = 5.404 Å and c = 4.649 Å (Arima et al., Journal of the Ceramic Society of Japan, 2023; COD 1572506). The relaxed volume is 1.4% larger. In the measured cell, the relaxed fractional coordinates put every atom within 0.03 Å of its measured place."], "notes_on_the_results": {"notes": ["Relaxed Li₂SiO₃: space group Cmc2_1, 12 atoms in the primitive cell, 9.97 Å³ per atom, 2.50 g/cm³", "Neighbours: Li has 4 O (2 at 1.93, 1 at 1.96 and 1 at 2.16 Å) [LiO₄ tetrahedron, uneven bonds, angles 100 to 119°; 1 more O at 2.81 Å]. Si has 4 O (2 at 1.61, 1 at 1.70 and 1 at 1.71 Å) [SiO₄ tetrahedron, angles 103 to 117°]. O1 has 2 Si at 1.70 and 1.71 Å (124° apart) and 2 Li at 2.16 Å. O2 has 1 Si at 1.61 Å and 3 Li (2 at 1.93 and 1 at 1.96 Å). The shortest Li–Li distance is 2.90 Å, Li–Si 2.99 Å and Si–Si 3.01 Å.", "Formation energy: −2.676 eV per atom, from bcc Li (space group Im-3m), Si (space group Fd-3m) and O₂ molecules.", "Magnetism: no moments survive from a start with parallel spins.", "Band gap (rVV10): 5.03 eV, indirect, from the zone-boundary point k = (0, 0, 0.5) to Γ. The least direct gap is 5.32 eV, at Γ. Here k is in the reciprocal axes of the conventional cell."]}, "run_times": {"this_calculation": ["VASP, rVV10 single point, 2 runs (12 atoms): 30 s (200 k-points) and 35 s (48 k-points, spin-polarised, light settings) on 16 vCPUs (AMD EPYC).", "The learned potential PET-OMat, finite-difference Hessian to precondition DFT's relaxation (12 atoms): 11 s on 4 vCPUs (AMD EPYC).", "VASP, rVV10 relaxation (12 atoms, 48 k-points, 3 steps): 42 s on 16 vCPUs (AMD EPYC).", "VASP, rVV10 single point with band energies (12 atoms, 96 k-points, bands at 128 k-points): 47 s on 16 vCPUs (AMD EPYC).", "Together these used 42 vCPU-minutes."]}}